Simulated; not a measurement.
{"series": "Ru(C6H6)(chd)* (chd is 1,3-cyclohexadiene, C6H8) (C6H6 is benzene, C6H6), on the clean faces of conductors", "what_changes": "the face", "about": "These values are gathered from the members' own records, and the series may have further members that aren't given here. A pair of members is compared in the methods that have both. The methods disagree on it if two put it in opposite orders, each by more than any stated margin, and it's otherwise too close to tell if one is within that margin. Signs are counted likewise. A percentage is null where the mean size is within the margin. Agreement between methods doesn't show that they're right.", "quantities": [{"quantity": "the energy of Ru(C6H6)(chd)(g) → Ru(C6H6)(chd)*, in eV", "methods_and_checks": ["Plane-wave PAW DFT. rev-vdW-DF2 made the structures and vibrations, from starts that learned potentials proposed, and r²SCAN+rVV10, optB88-vdW and RPBE are single points on those structures. optB88-vdW is close kin to rev-vdW-DF2, so their agreement shows little, and RPBE has no dispersion, so it binds large fragments too weakly. A star marks what is adsorbed. Each fragment is alone in its cell on a clean face, where a film that grows is crowded and rough. Energies are electronic, with no zero-point energy unless they say so. Against 9 binding energies of H, O and small molecules on Ru, Rh and Ir, derived from measurements, the mean absolute error was 0.33 eV (29% of the mean size) in rev-vdW-DF2, 0.49 (43%) in r²SCAN+rVV10, 0.33 (29%) in optB88-vdW and 0.29 (25%) in RPBE. In rev-vdW-DF2, all of them were too strong. RPBE's error is mostly that of NH₃ and two alkanes, which it binds too weakly or not at all. In rev-vdW-DF2, 7 differences between them of over 0.2 eV (0.61 on average) were 25% off, and 100% had the right sign. So rev-vdW-DF2 missed our pass mark (0.2 eV and 25%, with differences under 50% off and 85% right in sign). Trends between faces are barely tested. No measured case had a halogen, a precursor or a large ligand, or was on Mo or a compound. In all 26 whole reactions that were checked against tabulated enthalpies (of metal halides, carbonyls and RuO₄), all four methods put the way from the gaseous precursor to the film too far uphill, by a mean 1.6 to 1.9 eV a molecule (47% to 57% of the mean size). Their spread doesn't show this error, and how it's shared among the steps is unknown."], "members": [{"member": "CsCl-type RuSi(110)", "rev-vdW-DF2": -0.84, "r²SCAN+rVV10": -1.0, "optB88-vdW": -0.91, "RPBE": 0.45}, {"member": "Ru(0001)", "rev-vdW-DF2": -1.76, "r²SCAN+rVV10": -2.15, "optB88-vdW": -1.65, "RPBE": 0.2}, {"member": "Ru(10-11)", "rev-vdW-DF2": -1.96, "r²SCAN+rVV10": -2.35, "optB88-vdW": -1.88, "RPBE": -0.14}, {"member": "Ru(10-15)", "note": "It has a ring that lies on the slab, and holds its Ru by only one carbon, so it's well on the way to splitting. In DFT 2 of its 4 starts didn't stay whole, and the lowest of those became Ru(chd)* + C6H6*, so this minimum may be a high and short-lived one, whose energy is no guide to how strongly the face binds it.", "rev-vdW-DF2": -4.08, "r²SCAN+rVV10": -4.68, "optB88-vdW": -3.79, "RPBE": -1.02}, {"member": "RuAl(100)", "rev-vdW-DF2": -0.63, "r²SCAN+rVV10": -0.68, "optB88-vdW": -0.75, "RPBE": 0.21}, {"member": "RuAl(110)", "rev-vdW-DF2": -1.12, "r²SCAN+rVV10": -1.27, "optB88-vdW": -1.08, "RPBE": 0.39}], "agreement": {"margin": 0.05, "all methods but RPBE": {"on_each_member's_sign": {"agree": 6, "disagree": 0}, "on_each_pair's_order": {"agree": 15, "disagree": 0}}, "all methods": {"on_each_member's_sign": {"agree": 2, "disagree": 4}, "on_each_pair's_order": {"agree": 12, "disagree": 2, "too_close_to_tell": 1}}, "r²SCAN+rVV10 against rev-vdW-DF2": {"on_each_member's_sign": {"agree": 6, "disagree": 0}, "on_each_pair's_order": {"agree": 15, "disagree": 0}, "mean_difference": -0.29, "mean_absolute_difference_as_percent_of_the_mean_size": 16.7, "mean_absolute_difference_in_changes_between_members_as_percent_of_their_mean_size": 17.4}, "optB88-vdW against rev-vdW-DF2": {"on_each_member's_sign": {"agree": 6, "disagree": 0}, "on_each_pair's_order": {"agree": 15, "disagree": 0}, "mean_difference": 0.055, "mean_absolute_difference_as_percent_of_the_mean_size": 6.8, "mean_absolute_difference_in_changes_between_members_as_percent_of_their_mean_size": 12.4}, "RPBE against rev-vdW-DF2": {"on_each_member's_sign": {"agree": 2, "disagree": 4}, "on_each_pair's_order": {"agree": 12, "disagree": 2, "too_close_to_tell": 1}, "mean_difference": 1.75, "mean_absolute_difference_as_percent_of_the_mean_size": 100.9, "mean_absolute_difference_in_changes_between_members_as_percent_of_their_mean_size": 63.2}}}]}